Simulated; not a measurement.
{"formula": "TlCuAsCl6", "space_group": "C2", "property": "magnetic ground state among collinear orders", "method": {"name": "r²SCAN+rVV10", "program": "dft", "known_error": "On insulators without a U in our tests, it told rightly whether a magnet has a net moment or is an antiferromagnet in 124 of 135, missed measured ordered moments by 0.4 μB on average, and gave an order to 9 of 22 that really have none. Its competing phases and elements may have used any of our builds. Put on one zero, their energies agreed within 0.13 meV per atom in nine of ten, but about one magnetic run in fifty ended in another state."}, "notes": ["The moments are spins alone, and a site's is that within a sphere whose radius is about 0.4 of its atom's shortest bond.", "A label such as Cl1 counts that element's sites, in the structure's order.", "The values with spin–orbit coupling rest on a further run, with no atom moved and the spins started along c. All the others leave it out.", "r²SCAN binds monovalent Cu in halides too weakly against divalent Cu and the metal, by 0.3 to 0.5 eV for each Cu atom in our tests against measurement. So it makes the real CuCl, CuBr and CuI unstable, and halides with less Cu too stable.", "Without a U, the gap in r²SCAN+rVV10 of a compound with moments on an open d shell can be several times too narrow."], "caution": "Some of these results are doubtful; see the notes after them.", "values": {"magnetic_order": "antiferromagnetic", "kind_of_order_is_decided_in_this_method": true, "net_moment_μB_per_formula_unit": 0.0, "site_moments_μB": {"Cu": [0.55, -0.55], "Cl1": [0.09, -0.09], "Cl3": [0.06, -0.06]}, "with_spin_orbit": {"sizes_of_spin_moments_μB": {"Cu": 0.55}}, "without_it_on_the_same_k_points": {"sizes_of_spin_moments_μB": {"Cu": 0.55}}, "list_of_orders": [{"order": "the ground state's order (spins opposed in all of the Cu–Cu pairs at 6.34 Å and half at 6.39 Å)", "energy_meV_per_magnetic_atom": -2.6}, {"order": "spins opposed in none of the Cu–Cu pairs at 6.34 Å and half at 6.39 Å", "energy_meV_per_magnetic_atom": -2.3}, {"order": "spins opposed in none of the Cu–Cu pairs at 6.34 Å and all at 6.39 Å", "energy_meV_per_magnetic_atom": -0.6}, {"order": "spins opposed in all of the Cu–Cu pairs at 6.34 Å and none at 6.39 Å", "energy_meV_per_magnetic_atom": 0.0}, {"order": "parallel spins", "energy_meV_per_magnetic_atom": 0}]}, "structure": {"cell": {"a": 7.391, "b": 10.426, "c": 6.333, "beta": 104.03}, "sites": [["Tl", "2a", 0, 0, 0], ["Cu", "2b", 0, 0.7521, 0.5], ["As", "2b", 0, 0.3909, 0.5], ["Cl", "4c", 0.1171, 0.6107, 0.7622], ["Cl", "4c", 0.1474, 0.2512, 0.7569], ["Cl", "4c", 0.2118, 0.9074, 0.6466]], "relaxed_in": "r²SCAN+rVV10", "starting_structure": "a calculated one from the Alexandria database"}, "ground_state": {"method": "r²SCAN+rVV10", "program": "dft", "energy_above_hull_meV_per_atom": 67}, "notes_on_the_results": {"notes": ["By their coarse meshes of k-points, the list's energies can be several meV off.", "The crystal's relaxation moved far from the starting structure.", "Spins are opposed in all of the Cu–Cu pairs at 6.33 Å and in half at 6.39 Å. The spins form alternating (1 1 −1) layers, 4.8 Å apart. With its spins parallel, the net moment is 1.00 μB per formula unit, which counts the spin outside the spheres too.", "This is the lowest state found from 11 collinear starts. The list's distances and energies, per Cu, are from rougher runs with fewer k-points, on the structure relaxed from parallel spins. With the two compared states relaxed and with the full k-points, this state lies 2.4 meV per Cu below parallel spins. The list leaves out further states, from 0.0 up."]}}